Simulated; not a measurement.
{"formula": "InAlF6", "space_group": "C2/m", "property": "orbital make-up of the electronic states", "method": {"name": "r²SCAN+rVV10, with Löwdin's projections of the states", "program": "our DFT code", "known_error": "In our tests on 61 crystals, our DFT code and VASP agreed within 0.05 eV on a centre and 1 point on a share nine times in ten, but another choice of orbitals often changes a share by 10 to 60% of itself, and typically moves a centre by 0.1 eV, or by 0.3 for an early metal's d and 0.7 for a metal's p."}, "notes": ["Our DFT code projects the states on free atoms' orbitals, made orthogonal by Löwdin's method, and our own script averages over energy, so counts and shares are approximate.", "A shell's centre is the mean energy of the middle 80% of its filled states, over all its element's atoms, and its marks are the means around their 10% and 90% points. Its count includes its share of the bonds, so a formally empty shell has one too.", "What a shell has below the lowest energy that is counted, as in the 2s bands of N, O and F, is left out, so its count can be short.", "Energies are from the valence-band top, and states are counted down to −12 eV, or −17 for In 5s. A shell may have gaps between its marks, so its centre is a mean and needn't be a level. Weight in a distant band can pull a mark far out, and the centre too.", "The shares of the highest filled and the lowest empty state are means over any states that are degenerate with them. Those within 0.3 eV can differ, since a flatter band nearby can outweigh that state.", "The rest of the states lies in shells that aren't named, such as most elements' outer s, or in no orbital, as between the atoms.", "These states are calculated without spin–orbit coupling, which would split In 5p.", "The remaining notes are on the crystal's structure and ground state.", "The gap of a halide in r²SCAN+rVV10 is typically 25 to 35% too narrow, by our tests."], "caution": "The crystal's structure or ground state is in some doubt; see the notes after the results.", "values": {"filled_shells": {"In 5s": {"electrons_per_atom": 0.4, "centre_eV": -4.39, "lower_mark_eV": -5.1, "upper_mark_eV": -2.7}, "In 5p": {"electrons_per_atom": 0.5, "centre_eV": -2.74, "lower_mark_eV": -4.0, "upper_mark_eV": -1.5}, "Al 3p": {"electrons_per_atom": 0.5, "centre_eV": -2.89, "lower_mark_eV": -4.1, "upper_mark_eV": -1.7}, "F 2p": {"electrons_per_atom": 5.6, "centre_eV": -1.58, "lower_mark_eV": -3.8, "upper_mark_eV": -0.2}}, "shares_within_0.3_eV_of_the_valence_band_top_percent": {"F 2p": 99, "the rest": 1}, "shares_within_0.3_eV_of_the_conduction_band_bottom_percent": {"In 5s": 58, "F 2p": 12, "In 5p": 2, "Al 3p": 2, "the rest": 26}, "shares_of_the_highest_filled_state_percent": {"F 2p": 99, "the rest": 1}, "shares_of_the_lowest_empty_state_percent": {"In 5s": 61, "F 2p": 10, "the rest": 29}}, "structure": {"cell": {"a": 4.964, "b": 8.056, "c": 4.855, "beta": 103.02}, "sites": [["In", "2a", 0, 0, 0], ["Al", "2d", 0, 0.5, 0.5], ["F", "4i", 0.2487, 0, 0.7135], ["F", "8j", 0.2063, 0.3485, 0.7353]], "relaxed_in": "r²SCAN+rVV10", "starting_structure": "a calculated one from the Alexandria database"}, "ground_state": {"method": "r²SCAN+rVV10", "program": "our DFT code", "energy_above_hull_meV_per_atom": 80, "magnetic_order": "none"}, "notes_on_the_results": {"notes": ["The remaining notes are on the crystal's structure and ground state.", "Another structure of this formula, one from Alexandria in space group R-3, lies 77 meV per atom below the crystal."]}, "run_times": {"this_property": ["Our DFT code, r²SCAN+rVV10 single point with density of states (8 atoms, 6×6×6 k-mesh, 2,352-point k-mesh for the density of states): 16 s on 16 vCPUs (Intel Xeon)."]}}